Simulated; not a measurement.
{"formula": "Co5Pt", "space_group": "P-62m", "property": "optical response and colour of a metal", "method": {"name": "r²SCAN", "program": "dft", "known_error": "In our tests on 21 metals, its reflectance near 633 nm missed the measured one by 4 percentage points in the median, but by 19 to 28 in copper, TiN and AuAl₂, and in an earlier test by 38 in VN."}, "notes": ["The spectrum is that of independent particles, without local fields or spin–orbit coupling. The free electrons' damping isn't calculated, but taken as 0.1 eV. The transitions between bands are smeared by 0.1 eV, and their lifetimes, which would smooth peaks and dips, are left out.", "A reflectance is a flat surface's at normal incidence, and the colour is that of its mirror reflection in daylight. They and ε are means over polarisations. The film is free-standing and has that mean ε, and the sunlight is AM1.5G. The sphere is far smaller than the wavelength, and a value for a range is a mean over photon energy.", "These are the figures of the magnetic order that is given, and can change much with that order. The plasma energy and colour can be far off if the moments are false.", "The lowest plasmon is taken as the first energy at which ε₁ rises through zero with an ε₂ under 2, or under 5 if that zero is sharp.", "The remaining notes are on the crystal's structure and ground state.", "r²SCAN puts the magnetic metals Cr, Fe and Co too low in energy beside many of their compounds, so one that has been made can seem unstable, most of all where that element is among its competing phases.", "r²SCAN can give a metal moments that are too large, or that the real one lacks, and can choose the wrong order."], "values": {"unscreened_plasma_energy_of_free_electrons_eV": 6.07, "least_unscreened_plasma_energy_over_polarisations_eV": 5.93, "polarisation_of_plasmon_and_onset": "none, as they are those of the mean ε", "lowest_plasmon_eV": null, "interband_onset_eV": null, "reflectance_percent": {"450 nm": 66, "550 nm": 70, "633 nm": 69, "650 nm": 69}, "permittivity_at_633_nm": {"ε1": -12, "ε2": 38}, "interband_ε2": {"0.5 eV": 48, "0.75 eV": 31, "1 eV": 27, "1.25 eV": 34, "1.5 eV": 49, "2 eV": 37, "3 eV": 17, "5 eV": 5.5}, "plasmonic_quality_−ε1/ε2_at_633_nm": 0.31, "colour_CIELAB": {"L*": 87, "a*": -2, "b*": 3, "C*": 3}, "sunlight_absorbed_by_an_opaque_piece_percent": 31, "daylight_through_a_10_nm_film_percent": 12, "width_of_hyperbolic_range_eV": 0.0, "absorption_of_a_small_sphere_in_water_um2_per_um3": {"400 to 700 nm": 10, "700 to 1350 nm": 3.5}, "mean_interband_ε2_from_800_to_2500_nm": 36}, "structure": {"cell": {"a": 4.431, "c": 4.076}, "sites": [["Co", "2c", "1/3", "2/3", 0], ["Co", "3g", 0.3465, 0, 0.5], ["Pt", "1a", 0, 0, 0]], "relaxed_in": "r²SCAN", "starting_structure": "a calculated one from the Alexandria database"}, "ground_state": {"method": "r²SCAN", "program": "dft", "energy_above_hull_meV_per_atom": 46, "magnetic_order": "ferromagnetic"}, "notes_on_the_results": {"notes": ["The free electrons' plasma energy is 6.07 eV (6.1 across c and 5.9 along c). The mean ε₁ first rises through zero at 1.12 eV, but with an ε₂ of 31 that is too damped to count as a plasmon. The mean ε has no plasmon up to 24 eV.", "Up to 8 eV, the mean ε₂ of the transitions between bands has a local peak of 50 at 1.5 eV. It is already over 1 at 0.3 eV, the lowest energy that is looked at, so no onset is given.", "At 633 nm, depending on the polarisation, it reflects 70% across c and 67% along c, a contrast of 3 points.", "The absorption of a small sphere of it in water has no strong, clear peak between 0.5 and 5 eV, but rises to 96 μm² per μm³ by 5 eV. The sphere's plasmon needs ε₁ near −3.5 and a small ε₂.", "From 1.07 eV to 1.25 eV, ε₁ is negative for one polarisation and positive for another. But to count as hyperbolic it has to be larger in size than ε₂ in both, and no such range is 0.05 eV wide. Within that stretch it comes nearest at 1.16 eV, where ε is 8.0 + 33i across c and −7.5 + 31i along c."]}, "run_times": {"this_property": ["r²SCAN single point with independent-particle optics (6 atoms, 1,452 k-points, 54 empty bands, spin-polarised): 32 min on 4 vCPUs (AMD EPYC)."]}}